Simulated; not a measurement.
{"property": "capture of carriers at a defect's level", "host": "wurtzite GaN", "formula": "GaN", "space_group": "P6_3mc", "defect": "Ca on a site of Ga next to an interstitial Ga", "symbol": "Ca_Ga–Ga_i", "level": "(+1/0)", "method": "Every value is calculated by DFT, and not measured, in our plane-wave PAW DFT code. Each is under its method's name: the screened hybrid HSE06; DD-r²SCAN, which is r²SCAN with a share of 1/ε∞ = 0.184 of unscreened exact exchange; the middle-range hybrid HISS; or plain r²SCAN, whose gap is too narrow. The cell has 156 sites, on r²SCAN's lattice, with one mean-value k-point and smooth cutoffs centred on 480 eV (HSE06 and HISS) and 510 eV (DD-r²SCAN and r²SCAN). Each charge's start came from a search of many sites, shapes and spins in r²SCAN and HSE06, on an earlier build. HSE06 relaxed those starts. To find two states that a downhill path joins, one charge's structure is then given the other charge and relaxed. Each method relaxed both states at those spins, and followed each along the line through the minima, with closed shells kept unpolarised. Lower electronic states were searched for at both minima's structures, and not at the other points. The points take a looser SCF tolerance than the default, which moved a test's energy by under 0.2 meV. Where the carrier leaves its orbital on the defect, the difference of the two curves is extended as a straight line. Levels have Kumagai and Oba's correction (Phys. Rev. B 89, 195205), and count from that method's own band edges. The ions beyond the cell are added, as a second vibration that a point charge displaces, to the relaxation energies, Huang–Rhys factors, light, barriers and cross-sections. Cross-sections follow Alkauskas, Yan and Van de Walle (Phys. Rev. B 90, 075202), on each method's anharmonic curves. All take HSE06's electron–phonon coupling with the bands within 26 meV of the edge, uncorrected for the cell's charge, and a point charge's Sommerfeld factor at HSE06's harmonic mean mass. That analysis is by our own code. There is no spin–orbit coupling, dispersion term, vibrational entropy or narrowing of the gap by vibrations.", "lab_check": {"result": "This kind missed most of the marks that were set before it was compared with measurements. Only its levels passed. The figures are HSE06's, mostly for Si, Ge and GaN, and no gate oxide or silicon nitride was checked.", "levels": "Passed in HSE06 and DD-r²SCAN, and missed in the other two. 55 of 57 were found, and missed by 0.13 eV on average (10% of the gap), and by up to 0.67. DD-r²SCAN's missed by 0.13, HISS's by 0.18 and r²SCAN's by 0.28. Differences within a host missed by 0.14 eV, which is 90% of their mean size, though those over 0.2 eV had the right sign in 93% of pairs. The only three in oxides (Ga₂O₃ and ZnO) were all about 0.4 eV too shallow (34 to 71% of their depth). HSE06's gaps of GaN and AlN are 8% too narrow, and the other hybrids' 5 to 16% too wide. Oxides' gaps may be further off.", "relaxation_energies": "Missed. 20 were too large by 0.17 eV on average (53% of the measured mean), as an offset and not a factor, and the other hybrids' were larger still. In GaN about 0.07 eV of that comes from how the measured ones are defined. Changes within a host were good to 28%, and those over 0.1 eV had the right sign in 96% of pairs. Ten phonon energies were 37% too low, largely as they leave out the ions beyond the cell.", "light": "Missed. All 16 energies were too low, by 0.45 eV on average (17%; DD-r²SCAN's missed by 12% and HISS's by 11%) and by up to 1.3 in ZnO, though changes over 0.2 eV within a host all had the right sign. Ten widths in GaN were within 11% on average, but their order was unreliable.", "cross_sections": "Missed badly. 30 of 44 got a value. The 16 that release under three times their relaxation energy were off by a median factor of 10, and by up to 10⁵. The other 14 were off by a median factor of about 6,000, and by up to 10¹⁰ or more, nearly all too low, as were all 7 at attractive centres.", "barriers": "Missed. The cross-sections' own had a value for only 11, which missed by 0.02 eV on average, or as much as their size. Of the 16 classical barriers on the curves, 8 were under 0.1 eV, and the rest were 0.12 to 2.3 eV. So a high barrier or a small cross-section here doesn't show that the real capture is slow."}, "known_error": "A random sample, of 69 levels of 25 defects, was repeated in HSE06 in a cell about twice as large, at one k-point. In gaps over 2 eV the levels moved by 0.3% of the gap on average, the relaxation energies by 1.5% of their mean and the barriers by 5% of theirs. In narrower gaps those were 1.3%, 7% and 27%, the last mostly in a few cases. Cross-sections typically moved under twofold, but at worst by over 10⁵ (in Ge). By the later, fuller set of those repeats, about one in nine distances between the minima, and one in seven Huang–Rhys factors, moved by 10% or more. Searching 26 crossings in all coordinates changed their barriers by about 20% of their mean, and lowered 5 by over 0.1 eV. In a small cell, VASP's HSE06 repeated 172 sums of the two relaxation energies to 0.3% of their mean in the wider gaps, and to 0.5% in the narrower. In one more it ended in another electronic state, and was 55% higher. A barrier that rests on an extended curve is rough. Searching 61 defects again, with three times the random moves, found a lower state at 7 of their 183 stable charges (4%).", "definitions": "Q is the mass-weighted distance along the straight line from the higher charge's minimum (x = 0) to the lower's (x = 1). A charge's relaxation energy is its energy at the other's structure above its own minimum. Its phonon energy is from the cell's curvature along Q about that minimum, and its Huang–Rhys factor counts the phonons in its relaxation. A barrier on the curves is the least classical energy at which the two states meet, with the carrier at its band's edge. Tunnelling or a crossing off the line can make a real activation energy far lower, and a repulsive centre's field adds to it. Marcus's is (released − λ)²/4λ, for the mean relaxation energy λ, where the two are within twofold. A capture is inverted if it releases more than the final charge's relaxation energy. Light's energies are vertical ones, between the level and that band's edge. They're given where they lie in the gap and both charges keep the carrier on the defect, and don't show that it glows. A width is at half height, for a Gaussian. It takes one vibration along the line for all those in the cell, and so is narrower than they would give wherever soft and stiff ones both take part. A cross-section is for direct capture by many phonons alone, into one final structure, and is the coefficient over √(3kT/m), with the density-of-states mass. It leaves out capture through excited or hydrogen-like states, other vibrations, Auger capture and light, so a real one can be far larger. The carrier is taken to be in its band, though many oxides trap holes by themselves. A host's atom between the sites, with an empty site beside it, has sometimes just swung aside by about 1 Å, with its bonds whole. A small v is a vacancy.", "notes_with_values_in_HSE06_unless_they_name_another_method": ["Some of these results are doubtful; see the notes after them."], "band_gap_eV": {"HSE06": 3.21, "DD-r²SCAN": 3.69, "HISS": 4.06, "r²SCAN": 2.36}, "level_above_valence_band_eV": {"HSE06": 2.77, "DD-r²SCAN": 3.03, "HISS": 3.16, "r²SCAN": 2.21}, "distance_between_the_minima_u½Å": {"HSE06": 5.04, "DD-r²SCAN": 5.32, "HISS": 5.4, "r²SCAN": 5.0}, "longest_move_of_an_atom_Å": {"HSE06": 0.47, "DD-r²SCAN": 0.5, "HISS": 0.51, "r²SCAN": 0.46}, "part_of_each_relaxation_energy_from_ions_beyond_the_cell_eV": 0.14, "states": [{"charge": 1, "net_spin_μB": 1, "structure_in_HSE06": "One Ca lies between the sites, with 6 N at 2.14 to 2.61 Å and 5 Ga at 2.39 to 2.64 Å. Of the host's other atoms, these have drawn apart: Ga–N from 1.95 to 2.97 Å.", "relaxation_energy_eV": {"HSE06": 1.16, "DD-r²SCAN": 1.22, "HISS": 1.31, "r²SCAN": 1.08}, "phonon_energy_meV": {"HSE06": 20, "DD-r²SCAN": 22, "HISS": 23, "r²SCAN": 18}, "Huang_Rhys_factor": {"HSE06": 51.0, "DD-r²SCAN": 51.0, "HISS": 52.0, "r²SCAN": 53.0}}, {"charge": 0, "net_spin_μB": 0, "structure_in_HSE06": "One Ca lies between the sites, with 6 N at 2.22 to 2.62 Å and 5 Ga at 2.40 to 2.73 Å. Of the host's other atoms, these have drawn apart: Ga–N from 1.95 to 2.87 Å, Ga–N from 1.95 to 2.69 Å and Ga–N from 1.95 to 2.67 Å.", "relaxation_is_a_rough_one_from_an_extended_curve_in": "HSE06, DD-r²SCAN and r²SCAN", "relaxation_energy_eV": {"HSE06": 1.11, "DD-r²SCAN": 1.18, "HISS": 1.38, "r²SCAN": 1.08}, "phonon_energy_meV": {"HSE06": 19, "DD-r²SCAN": 19, "HISS": 20, "r²SCAN": 19}, "Huang_Rhys_factor": {"HSE06": 51.0, "DD-r²SCAN": 56.0, "HISS": 64.0, "r²SCAN": 50.0}}], "electron_capture": {"reaction": "Ca_Ga–Ga_i(+1) + e⁻ → Ca_Ga–Ga_i(0)", "centre": "attractive", "energy_released_eV": {"HSE06": 0.45, "DD-r²SCAN": 0.66, "HISS": 0.9, "r²SCAN": 0.15}, "barrier_rests_on_an_extended_curve_in": "r²SCAN", "barrier_on_the_curves_eV": {"DD-r²SCAN": 0.09, "HISS": 0.07}, "Marcus's_barrier_eV": {"HSE06": 0.1, "DD-r²SCAN": 0.06, "HISS": 0.04, "r²SCAN": 0.2}, "absorbed_light_that_frees_the_carrier_eV": {"HSE06": 1.61, "DD-r²SCAN": 1.88, "HISS": 2.2, "r²SCAN": 1.23}, "doubts_on_the_cross_section": "An attractive centre often captures much faster through its hydrogen-like states.", "direct_multiphonon_cross_section_at_300_K_cm²": {"HSE06": 8.3e-15, "DD-r²SCAN": 6.1e-14, "HISS": 1.1e-13, "r²SCAN": 2.1e-16}, "its_range_among_the_hybrids_in_decades": 1.1, "in_HSE06": {"coupling_eV_per_u½Å": 0.084, "coupling_taken_at": "Ca_Ga–Ga_i(0)", "Sommerfeld_factor_at_300_K": 7.4, "coefficient_at_300_K_cm³_per_s": 2.2e-07, "cross_section_cm²": {"150 K": 7.2e-16, "450 K": 1.9e-14}, "its_activation_energy_near_300_K_eV": 0.07}}, "hole_capture": {"reaction": "Ca_Ga–Ga_i(0) + h⁺ → Ca_Ga–Ga_i(+1)", "centre": "neutral", "energy_released_eV": {"HSE06": 2.77, "DD-r²SCAN": 3.03, "HISS": 3.16, "r²SCAN": 2.21}, "barrier_on_the_curves_eV": {"HISS": "not found, as the level stops moving"}, "Marcus's_barrier_eV": {"HSE06": 0.59, "DD-r²SCAN": 0.7, "HISS": 0.62, "r²SCAN": 0.3}, "emitted_light_eV": {"HSE06": 1.61, "DD-r²SCAN": 1.81, "HISS": 1.86, "r²SCAN": 1.14}, "its_width_at_0_K_eV": {"HSE06": 0.38, "DD-r²SCAN": 0.37, "HISS": 0.38, "r²SCAN": 0.38}, "direct_multiphonon_cross_section_at_300_K_cm²": {"HSE06": "under 1e-24", "DD-r²SCAN": "under 1e-24", "r²SCAN": 5.8e-21}, "in_HSE06": {"coupling_eV_per_u½Å": 0.012, "coupling_taken_at": "Ca_Ga–Ga_i(0)", "Sommerfeld_factor_at_300_K": 1.0}}, "agreement_between_methods": {"the_level_lies": {"in the gap's upper half": "HSE06, DD-r²SCAN, HISS and r²SCAN"}, "the_lower_barrier_on_the_curves_is": {"the electron's": "HSE06, DD-r²SCAN and r²SCAN"}, "the_electron's_capture_is": {"not inverted": "HSE06, DD-r²SCAN, HISS and r²SCAN"}, "the_hole's_capture_is": {"inverted": "HSE06, DD-r²SCAN, HISS and r²SCAN"}, "range_of_λ_among_the_hybrids_as_percent_of_its_mean": 17}, "atoms_in_HSE06": {"orbital_that_takes_the_carrier": "By Löwdin's projections at x = 0.5 and one k-point, which can make like atoms differ, it has 35% on Ga1 (mostly s), 13% on N6 (mostly p), 10% on N5 (mostly p), 9% on N4 (mostly p) and 6% on N1 (mostly p), and 6% on the half of the atoms that is furthest from the defect.", "bonds_and_near_distances_that_change_most_Å_from_+1_to_0": ["Ga1–N4 2.170 → 2.686", "Ga1–N5 2.161 → 2.670", "Ga1–Ga5 2.990 → 2.714", "Ga4–Ga1 2.987 → 2.716", "N3–Ca1 2.272 → 2.440", "N2–Ca1 2.272 → 2.436"], "columns": "atom | place at x = 0, in Å from the defect's middle | move to x = 1, in Å | moments at x = 0 and 1, in μB | Bader charges likewise", "nearest_atoms": ["Ca1 | 0.00 0.00 0.00 | 0.11 -0.06 -0.21 | 0.10 0.00 | 1.28 1.31", "N1 | 1.31 -0.75 1.51 | -0.03 0.02 0.03 | 0.06 0.00 | -1.71 -1.72", "N2 | -0.24 2.00 1.04 | -0.02 -0.01 -0.01 | 0.00 0.00 | -1.69 -1.70", "N3 | -1.86 -0.79 1.04 | 0.00 0.02 -0.01 | 0.00 0.00 | -1.69 -1.70", "N4 | -0.37 -1.70 -1.60 | -0.20 -0.06 0.00 | 0.09 0.00 | -1.68 -1.71", "N5 | 1.30 1.18 -1.60 | -0.05 0.20 0.00 | 0.09 0.00 | -1.68 -1.71", "Ga1 | 1.66 -0.95 -1.44 | 0.36 -0.20 0.24 | 0.30 0.00 | 1.13 0.62", "Ga2 | -0.28 2.23 -1.02 | -0.03 0.05 0.04 | 0.02 0.00 | 1.62 1.63", "Ga3 | -2.08 -0.86 -1.03 | -0.06 0.01 0.04 | 0.02 0.00 | 1.62 1.63", "N6 | 3.24 -1.86 -1.74 | 0.27 -0.15 -0.08 | 0.12 0.00 | -1.66 -1.70", "Ga4 | 2.96 -3.58 -0.89 | 0.05 -0.08 -0.01 | 0.01 0.00 | 1.69 1.67", "Ga5 | 4.59 -0.77 -0.89 | 0.09 -0.01 -0.01 | 0.01 0.00 | 1.69 1.67"]}, "curves_in_HSE06": {"columns": "x | Q in u½Å | the cell's energy in eV above its own minimum, of Ca_Ga–Ga_i(+1) | of Ca_Ga–Ga_i(0). Brackets mark a point that the curve leaves out, as one charge's electrons are changing their state there or before it, and a dash one that wasn't obtained.", "points": ["-1.21 | -6.11 | (2.620) | –", "-1.03 | -5.21 | (1.466) | –", "-0.89 | -4.48 | (0.834) | (1.724)", "-0.34 | -1.70 | 0.121 | (0.993)", "0.00 | 0.00 | 0.000 | (0.846)", "0.25 | 1.26 | 0.080 | 0.577", "0.50 | 2.52 | 0.297 | 0.278", "0.75 | 3.78 | 0.617 | 0.071", "1.00 | 5.04 | 1.017 | 0.000", "1.35 | 6.81 | 1.686 | 0.140", "1.73 | 8.71 | 2.529 | 0.598", "2.12 | 10.66 | 3.560 | 1.404", "2.52 | 12.67 | (4.871) | 2.610"]}, "host_crystal": {"primitive_cell_Å": ["3.1839 0.0000 0.0000", "-1.5920 2.7574 0.0000", "0.0000 0.0000 5.1846"], "supercell_matrix": [[3, -1, 1], [-2, -3, 2], [1, -2, -2]], "nearest_image_Å": 12.6, "means_over_directions_in_r²SCAN": {"optical_permittivity": 5.43, "static_permittivity": 9.95, "mean_longitudinal_optical_phonon_meV": 91}, "masses_of_one_band_and_valley_in_HSE06": {"electron": {"density_of_states": 0.2, "harmonic_mean": 0.2}, "hole": {"density_of_states": 1.4, "harmonic_mean": 0.51}}}, "notes_on_the_results": {"notes_with_values_in_HSE06_unless_they_name_another_method": ["In Ca_Ga–Ga_i(+1), Ca has left its site.", "Ca_Ga–Ga_i(+1) is never the lowest charge (a negative U), by at least 0.43 eV: +2 and 0 are equal at 3.05 eV from the valence band's edge.", "This Ca_Ga–Ga_i(0) lies 0.15 eV above the lowest that was found at that charge, and so is metastable. The level between the two charges' lowest states is at 2.62 eV from the valence band's edge.", "In Ca_Ga–Ga_i(0), Ca has left its site.", "In HISS the level stops moving along the line before it reaches the valence band. An excited state, which an extended curve may follow, or other motions could still take it there, so this doesn't show that holes are captured slowly.", "In HISS the curves leave out one or more points at or between the minima, from where the energy or slope breaks from their trend, so barriers beyond that are less sure."]}, "run_times": ["HSE06 relaxation and search for lower electronic states in our DFT code, 4 runs (157 atoms): 19 to 40 s each on one H100.", "HSE06 in our DFT code: both charges' relaxations, the points of both curves, and the searches for lower electronic states (157 atoms): 198 s on one H100.", "HSE06 relaxation of the perfect supercell, and band edges in the primitive cell, in our DFT code (156 atoms): 19 s on one H200.", "HSE06 electron–phonon couplings with the band edges in our DFT code (157 atoms): 122 s on one H100.", "DD-r²SCAN in our DFT code: both charges' relaxations, the points of both curves, and the searches for lower electronic states (157 atoms): 252 s on one H100.", "DD-r²SCAN relaxation of the perfect supercell, and band edges in the primitive cell, in our DFT code (156 atoms): 17 s on one H200.", "HISS in our DFT code: both charges' relaxations, the points of both curves, and the searches for lower electronic states (157 atoms): 332 s on one H100.", "HISS relaxation of the perfect supercell, and band edges in the primitive cell, in our DFT code (156 atoms): 28 s on one H200.", "r²SCAN in our DFT code: both charges' relaxations, the points of both curves, and the searches for lower electronic states (157 atoms): 838 s on 32 vCPUs (AMD EPYC 9755).", "r²SCAN relaxation of the perfect supercell, and band edges in the primitive cell, in our DFT code (156 atoms): 12 s on one H200."]}